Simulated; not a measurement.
{"formula": "HoAu3", "space_group": "Pmmn", "property": "optical response and colour of a metal", "method": {"name": "r²SCAN", "program": "our DFT code", "known_error": "In our tests on 21 metals, its reflectance near 633 nm missed the measured one by 4 percentage points in the median, but by 19 to 28 in copper, TiN and AuAl₂, and in an earlier test by 38 in VN."}, "notes": ["The spectrum is that of independent particles, without local fields or spin–orbit coupling. The free electrons' damping isn't calculated, but taken as 0.1 eV. The transitions between bands are smeared by 0.1 eV, and their lifetimes, which would smooth peaks and dips, are left out.", "A reflectance is a flat surface's at normal incidence, and the colour is that of its mirror reflection in daylight. They and ε are means over polarisations. The film is free-standing and has that mean ε, and the sunlight is AM1.5G. The sphere is far smaller than the wavelength, and a value for a range is a mean over photon energy.", "r²SCAN puts the filled d bands of Au too high, so any transitions from them begin too low, in a true metal by some tenths of an eV. The 4f electrons of Ho are held in the core, so every transition from or to them is missing.", "The lowest plasmon is taken as the first energy at which ε₁ rises through zero with an ε₂ under 2, or under 5 if that zero is sharp. The strongest peak of energy loss can lie far higher. Over 8 eV ε₁ often grazes zero, so the plasmon can be many eV wide, and another zero could have counted. Its energy hasn't been tested against measurement.", "The remaining notes are on the crystal's structure and ground state.", "Ho is calculated as trivalent, with its 4f electrons held in the core, so their moment and levels are left out. Its PAW file is pslibrary's, regenerated with an added f projector that was set by agreement with VASP.", "The ground state's values with spin–orbit coupling are our DFT code's without it, plus the changes that VASP finds in r²SCAN, since our DFT code can't add it with our PAW files that hold 4f electrons in the core."], "caution": "The crystal's structure or ground state is in some doubt; see the notes after the results.", "values": {"unscreened_plasma_energy_of_free_electrons_eV": 4.92, "least_unscreened_plasma_energy_over_polarisations_eV": 4.46, "polarisation_of_plasmon_and_onset": "along b", "lowest_plasmon_eV": 12.41, "interband_onset_eV": null, "reflectance_percent": {"450 nm": 48, "550 nm": 60, "633 nm": 65, "650 nm": 64}, "permittivity_at_633_nm": {"ε1": -9.6, "ε2": 17}, "interband_ε2": {"0.5 eV": 68, "0.75 eV": 72, "1 eV": 41, "1.25 eV": 25, "1.5 eV": 18, "2 eV": 15, "3 eV": 6.9, "5 eV": 7.2}, "plasmonic_quality_−ε1/ε2_at_633_nm": 0.57, "colour_CIELAB": {"L*": 82, "a*": 0, "b*": 12, "C*": 12}, "sunlight_absorbed_by_an_opaque_piece_percent": 35, "daylight_through_a_10_nm_film_percent": 33, "width_of_hyperbolic_range_eV": 0.0, "absorption_of_a_small_sphere_in_water_um2_per_um3": {"400 to 700 nm": 25, "700 to 1350 nm": 4.8}, "mean_interband_ε2_from_800_to_2500_nm": 44}, "structure": {"origin_choice": 2, "cell": {"a": 4.994, "b": 6.124, "c": 5.097}, "sites": [["Ho", "2a", 0.25, 0.25, 0.1559], ["Au", "2b", 0.25, 0.75, 0.1655], ["Au", "4e", 0.25, -0.0066, 0.6613]], "relaxed_in": "r²SCAN", "starting_structure": "a measured one from the Crystallography Open Database"}, "ground_state": {"method": "r²SCAN", "program": "our DFT code", "energy_above_hull_meV_per_atom": 0, "magnetic_order_without_4f_moments": "none"}, "notes_on_the_results": {"notes": ["The free electrons' plasma energy is 4.92 eV (4.9 along a, 5.4 along b and 4.5 along c). The plasmon is given for light polarised along b, where the crystal conducts best. That polarisation's ε₁ first rises through zero at 3.72 eV, but with an ε₂ of 5.2 that is too damped to count as a plasmon. The lowest zero that is sharp, or has little loss, is the plasmon at 12.41 eV.", "Up to 8 eV, the mean ε₂ of the transitions between bands has a local peak of 8.6 at 4.0 eV. For light polarised along b, the ε₂ of the transitions between bands is already over 1 at 0.3 eV, the lowest energy that is looked at, so no onset is given. A clear window, in which it stays under 1 just above the plasmon, is looked for only where the plasmon lies under 5 eV.", "At 633 nm, by axis, ε is −7.1 + 20i along a, −14 + 13i along b and −8.2 + 18i along c. Depending on the polarisation, it reflects 61% along a, 72% along b and 62% along c, a contrast of 10 points by the unrounded values.", "The absorption of a small sphere of it in water has no strong, clear peak between 0.5 and 5 eV, but rises to 54 μm² per μm³ by 5 eV. The sphere's plasmon needs ε₁ near −3.5 and a small ε₂.", "From 4.13 eV to 6.49 eV, ε₁ is negative for one polarisation and positive for another, and that is the widest of several such stretches. But to count as hyperbolic it has to be larger in size than ε₂ in both, and no such range is 0.05 eV wide. Within that stretch it comes nearest at 5.48 eV, where ε is 0.27 + 7.2i along a, 1.2 + 6.9i along b and −1.1 + 7.0i along c.", "The remaining notes are on the crystal's structure and ground state.", "Learned potentials relaxed some other structures of this formula and put them higher, and DFT didn't calculate them, so one may still be lower."]}, "run_times": {"this_property": ["Our DFT code, r²SCAN single point with independent-particle optics (8 atoms, 360 k-points, 56 empty bands): 38 min on 4 vCPUs (AMD EPYC)."]}}